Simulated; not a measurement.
{"formula": "Cs5P5Se12", "space_group": "P-4", "property": "a calculation that gave no result", "of": "a U for most anions' p and metals' d shells, and the gap", "method": {"name": "ACBN0, starting from the crystal as relaxed in r²SCAN+rVV10", "program": "Octopus 16.4", "in_general": "ACBN0 gives most anions' p shells and most metals' filled or filling d shells a U, from their Hartree–Fock energy, self-consistently in PBEsol without spin–orbit coupling. Its orbitals aren't orthogonalised, which can change gaps by 1 eV. A magnet starts from its ground state's order, and its orbitals' states aren't searched. On 67 crystals, four magnetic, our tests missed measured gaps by 0.5 eV on average, and by up to 2.4. Our own scripts read the gaps from them."}, "notes": ["Its times may leave out other runs that it had begun."], "structure": {"cell": {"a": 13.877, "c": 7.524}, "sites": [["Cs", "2e", 0, 0, 0.2478], ["Cs", "4h", 0.0334, 0.3239, 0.2541], ["Cs", "4h", 0.3141, 0.3455, 0.7299], ["P", "2g", 0, 0.5, 0.7555], ["P", "4h", 0.1132, 0.7444, 0.7469], ["P", "4h", 0.2016, 0.6066, 0.7328], ["Se", "4h", 0.0352, 0.314, 0.7487], ["Se", "4h", 0.1301, 0.5209, 0.9577], ["Se", "4h", 0.1487, 0.8231, 0.5071], ["Se", "4h", 0.151, 0.816, 0.9925], ["Se", "4h", 0.1629, 0.5335, 0.4888], ["Se", "4h", 0.3508, 0.6292, 0.782]], "relaxed_in": "r²SCAN+rVV10", "starting_structure": "a measured one from the Crystallography Open Database"}, "notes_on_the_results": {"notes": ["The calculation was stopped at our limit on time or memory, which doesn't show that ACBN0 fails here."]}, "run_times": {"this_calculation": ["Octopus, PBEsol ACBN0 self-consistent DFT+U ground state, unfinished (44 atoms, 2×2×2 k-mesh, 44×82×82 real-space grid): 19 min on 60 vCPUs (Intel Xeon)."]}}